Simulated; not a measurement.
{"formula": "RbCeMnS3", "space_group": "Cmcm", "property": "magnetic ordering temperature, exchange couplings and magnons", "method": {"name": "r²SCAN linear response, with a classical Monte Carlo", "program": "The DFT code and UppASD 6.0.2", "known_error": "On insulators it came within a fifth of the measured ordering temperature for 10 of 16 in our first test, but within a quarter for only 3 of 11 in a second, where it gave 0.5 to 5 times the measured one."}, "notes": ["The spins are turned slightly, with all the electrons free to relax, and the energy is mapped on E = −Σ J e·e over pairs of unit vectors, so a positive J favours parallel spins.", "The response is on a k-mesh of 40 points, with 252 empty bands and a smearing of 0.05 eV.", "The Curie–Weiss temperature is much rougher than an ordering temperature, and can have the wrong sign where couplings compete.", "For Cr, Mn, Fe and Ni, r²SCAN's couplings are about 1.1 to 1.7 times too strong (judging by Alaei et al., arXiv:2504.15764). Classical spins order too low, which partly hides that in the temperature.", "The remaining notes are on the crystal's structure and ground state.", "r²SCAN leaves the 4f electron of trivalent Ce at the Fermi level, which can make an insulator a metal. A partly filled 4f shell has several states in r²SCAN, and a calculation can end in one that is up to 0.1 eV per atom above the lowest.", "Beside the open 4f shell of trivalent Ce, Eu or Yb, the gap in r²SCAN+rVV10 usually opens at the 4f levels, and was 4 to 8 times too narrow in our tests on five oxides.", "r²SCAN+rVV10 can choose the wrong magnetic order, or give one to a crystal that really has none."], "caution": "Some of these results are doubtful; see the notes after them.", "values": {"neel_temperature_K": null}, "structure": {"cell": {"a": 4.171, "b": 14.301, "c": 11.089}, "sites": [["Rb", "4c", 0, 0.2592, 0.25], ["Ce", "4a", 0, 0, 0], ["Mn", "4c", 0, 0.5371, 0.25], ["S", "4c", 0, 0.9455, 0.25], ["S", "8f", 0, 0.3758, 0.5699]], "relaxed_in": "r²SCAN+rVV10", "starting_structure": "a calculated one from the Alexandria database"}, "ground_state": {"method": "r²SCAN+rVV10", "program": "dft", "energy_above_hull_meV_per_atom": 31, "magnetic_order": "antiferromagnetic"}, "notes_on_the_results": {"notes": ["Because of the f moments of Ce, none of the figures below is given as a value.", "In this calculation it is an insulator. Its spins are Ce 1.00 and Mn 4.84 μB, with what they induce around them. Spin–orbit coupling is left out, and the functional describes the f moments of Ce badly, so what follows may be far from the truth.", "The chief couplings in meV, each with the first atom's number of such neighbours and how their spins lie: Ce–Mn +1.3 (4 at 3.51 Å, half opposed), −0.21 (2 at 6.86 Å, parallel), −0.14 (2 at 6.86 Å, opposed); Ce–Ce −0.35 (2 at 4.17 Å, opposed); Mn–Mn −23.3 (2 at 4.17 Å, opposed), −3.7 (2 at 5.64 Å, parallel), −2.3 (4 at 7.02 Å, opposed), −0.17 (4 at 8.50 Å, half opposed).", "All of one atom's couplings add up to: Ce +1.03, Mn +48.2 meV. In such a sum each counts as positive where it favours this order. The model fades them out between 7 and 14 Å, and each sum is of the faded ones, though the chief couplings are given whole. In the model, parallel spins lie 26 meV per spin above this order, with the structure held.", "This order isn't quite stable in the model, but cooling it in UppASD finds nothing that is lower by a thousandth of its energy.", "In a classical Monte Carlo (UppASD) it orders at 41 K, against 186 K in mean field. Many other orders have almost the same energy, and the order in which the simulated sample began may only be frozen in, so the Monte Carlo's figure is an upper bound. The Curie–Weiss temperature is −230 K for these classical spins.", "Magnons, by UppASD's linear spin-wave theory without anisotropy: their band is 23 meV wide, and a softer mode lies below the long waves, so no speed is given for them.", "With the same couplings, quantum spins that all had one S would have mean-field and Curie–Weiss temperatures (S + 1)/S times as large as these classical ones. But the model's moments differ in size, and if the real spins do too, no such factor holds."]}, "run_times": {"this_property": ["r²SCAN single point (24 atoms, 24 k-points, spin-polarised, light settings): 57 s on 16 vCPUs (Intel Xeon).", "r²SCAN single point with exchange couplings (24 atoms, 40 k-points, spin-polarised): 17 min on 32 vCPUs (Intel Xeon).", "UppASD, classical Heisenberg Monte Carlo temperature scan with the model's ground state and spin waves (8 spins and 528 couplings per cell, supercells of some thousands of spins): 38 s on 16 vCPUs (AMD EPYC).", "Together these used 9.4 vCPU-hours."]}}